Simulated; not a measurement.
{"series": "Exchange of Br in MoOBr4 with a co-reactant, in the gas", "what_changes": "the co-reactant", "about": "These values are gathered from the members' own records, and the series may have further members that aren't given here. A pair of members is compared in the methods that have both. The methods disagree on it if two put it in opposite orders, each by more than any stated margin, and it's otherwise too close to tell if one is within that margin. Signs are counted likewise. A percentage is null where the mean size is within the margin. Agreement between methods doesn't show that they're right.", "quantities": [{"quantity": "the reaction's enthalpy at 298 K, in kJ/mol", "methods_and_checks": ["Single points, in Gaussian bases, on PBE0-D3(BJ) structures, with shared vibrational and spin–orbit terms. CCSD(T) is in a triple-zeta basis, with MP2's correction to quadruple zeta. A member may never have been made. The check that follows covers only the members that are marked as within it. On 30 measured exchange enthalpies (nearly all the mean, per ligand, of replacing all of a centre's halides, methyls or hydrides with HF or water), ωB97M-V is off by a mean of 5 kJ/mol (11%), and passes the marks that were set beforehand."], "members": [{"member": "H2, which leaves H on the centre and gives H–Br", "ωB97M-V": 24.5, "PBE0-D3(BJ)": 39.9, "r²SCAN-D4": 57.3, "ωB97M(2)": 47.0, "CCSD(T)": 34.4}, {"member": "SiH4, which leaves H on the centre and gives SiH3–Br", "ωB97M-V": -46.3, "PBE0-D3(BJ)": -31.4, "r²SCAN-D4": -17.5, "ωB97M(2)": -24.3, "CCSD(T)": -36.4}, {"member": "NH3, which leaves NH2 on the centre and gives H–Br", "note": "The DFT code warned of the saddle in ωB97M-V (changed spin), so that method's value is less sure. Its own record has more doubts.", "ωB97M-V": 18.4, "PBE0-D3(BJ)": 31.6, "r²SCAN-D4": 34.8, "ωB97M(2)": 26.3, "CCSD(T)": 14.0}], "agreement": {"margin": 4.0, "all methods": {"on_each_member's_sign": {"agree": 3, "disagree": 0}, "on_each_pair's_order": {"agree": 3, "disagree": 0}}, "PBE0-D3(BJ) against ωB97M-V": {"on_each_member's_sign": {"agree": 3, "disagree": 0}, "on_each_pair's_order": {"agree": 3, "disagree": 0}, "mean_difference": 14.5, "mean_absolute_difference_as_percent_of_the_mean_size": 48.8, "mean_absolute_difference_in_changes_between_members_as_percent_of_their_mean_size": 3.1}, "r²SCAN-D4 against ωB97M-V": {"on_each_member's_sign": {"agree": 3, "disagree": 0}, "on_each_pair's_order": {"agree": 3, "disagree": 0}, "mean_difference": 26.0, "mean_absolute_difference_as_percent_of_the_mean_size": 87.4, "mean_absolute_difference_in_changes_between_members_as_percent_of_their_mean_size": 23.2}, "ωB97M(2) against ωB97M-V": {"on_each_member's_sign": {"agree": 3, "disagree": 0}, "on_each_pair's_order": {"agree": 3, "disagree": 0}, "mean_difference": 17.5, "mean_absolute_difference_as_percent_of_the_mean_size": 58.7, "mean_absolute_difference_in_changes_between_members_as_percent_of_their_mean_size": 20.6}, "CCSD(T) against ωB97M-V": {"on_each_member's_sign": {"agree": 3, "disagree": 0}, "on_each_pair's_order": {"agree": 3, "disagree": 0}, "mean_difference": 5.13, "mean_absolute_difference_as_percent_of_the_mean_size": 27.1, "mean_absolute_difference_in_changes_between_members_as_percent_of_their_mean_size": 20.2}}}, {"quantity": "the saddle point's enthalpy over the separate reactants at 298 K, in kJ/mol", "methods_and_checks": ["Single points, in Gaussian bases, on PBE0-D3(BJ) structures, with shared vibrational and spin–orbit terms. CCSD(T) is in a triple-zeta basis, with MP2's correction to quadruple zeta. A member may never have been made. The check that follows covers only the members that are marked as within it. A check on 9 measured activation energies (of β-hydride elimination from alkyls of B, Al and Ga, and of the decay of SiH4, Si2H6 and GeH4) missed its marks, as only 5 gave a saddle in PBE0. With ωB97M-V added for such saddles, 9 of the same cases give one, and ωB97M-V is off by a mean of 10 kJ/mol (6.3%), and most on Si2H6, whose saddle lies under its products. Its changes between like molecules are 83% off, and too few are clear for a verdict. Any complex of the two reactants isn't calculated here. Where a Lewis acid meets a base such as NH3 or H2O, the barrier from their complex can be higher by 100 kJ/mol or more."], "members": [{"member": "H2, which leaves H on the centre and gives H–Br", "ωB97M-V": 115.8, "PBE0-D3(BJ)": 105.2, "r²SCAN-D4": 112.9, "ωB97M(2)": 119.1, "CCSD(T)": 111.3}, {"member": "SiH4, which leaves H on the centre and gives SiH3–Br", "ωB97M-V": 82.6, "PBE0-D3(BJ)": 73.7, "r²SCAN-D4": 85.5, "ωB97M(2)": 82.0, "CCSD(T)": 78.3}, {"member": "NH3, which leaves NH2 on the centre and gives H–Br", "note": "PBE0-D3(BJ) gave no saddle here that could be followed down to both sides, so for this barrier the structures and vibrations of the saddle and the reactants are ωB97M-V's. The DFT code warned of the saddle in ωB97M-V (changed spin), so that method's value is less sure. The DFT code warned of the saddle in ωB97M(2) (changed spin), so that method's value is less sure. The DFT code warned of the saddle in r²SCAN-D4 (changed spin), so that method's value is less sure.", "ωB97M-V": 49.6, "PBE0-D3(BJ)": 29.8, "r²SCAN-D4": 22.9, "ωB97M(2)": 50.4, "CCSD(T)": 47.8}], "agreement": {"margin": 4.0, "all methods": {"on_each_member's_sign": {"agree": 3, "disagree": 0}, "on_each_pair's_order": {"agree": 3, "disagree": 0}}, "PBE0-D3(BJ) against ωB97M-V": {"on_each_member's_sign": {"agree": 3, "disagree": 0}, "on_each_pair's_order": {"agree": 3, "disagree": 0}, "mean_difference": -13.1, "mean_absolute_difference_as_percent_of_the_mean_size": 15.8, "mean_absolute_difference_in_changes_between_members_as_percent_of_their_mean_size": 16.5}, "r²SCAN-D4 against ωB97M-V": {"on_each_member's_sign": {"agree": 3, "disagree": 0}, "on_each_pair's_order": {"agree": 3, "disagree": 0}, "mean_difference": -8.9, "mean_absolute_difference_as_percent_of_the_mean_size": 13.1, "mean_absolute_difference_in_changes_between_members_as_percent_of_their_mean_size": 44.7}, "ωB97M(2) against ωB97M-V": {"on_each_member's_sign": {"agree": 3, "disagree": 0}, "on_each_pair's_order": {"agree": 3, "disagree": 0}, "mean_difference": 1.17, "mean_absolute_difference_as_percent_of_the_mean_size": 1.9, "mean_absolute_difference_in_changes_between_members_as_percent_of_their_mean_size": 5.9}, "CCSD(T) against ωB97M-V": {"on_each_member's_sign": {"agree": 3, "disagree": 0}, "on_each_pair's_order": {"agree": 3, "disagree": 0}, "mean_difference": -3.53, "mean_absolute_difference_as_percent_of_the_mean_size": 4.3, "mean_absolute_difference_in_changes_between_members_as_percent_of_their_mean_size": 4.1}}}]}